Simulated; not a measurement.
{"formula": "Ga(IO3)3", "space_group": "P6_3", "property": "point defect", "of": {"defect": "F on O's site", "site": ["O", "6c", 0.0482, 0.2207, 0.8928]}, "method": {"name": "r²SCAN supercell at one k-point, searched from several starting structures in PBEsol, corrected for its size, and set against HSE06's band edges", "program": "VASP 6.6.1, with our DFT code for the band edges and the permittivity, and pydefect 0.10.1 for the correction"}, "notes": ["The remaining notes are on the crystal's structure and ground state.", "The gap in r²SCAN is typically 20 to 30% too narrow, by our tests."], "caution": "Some of these results are doubtful; see the notes after them.", "values": {"host_band_gap_eV": 4.91, "stable_charges": [1, -1], "transition_levels": [{"charges": "+1/-1", "above_valence_band_eV": 2.75, "below_conduction_band_eV": 2.15}], "formation_energy_with_fermi_level_at_valence_band_top_eV": {"+1": -1.42, "0": 1.55, "-1": 4.09}, "formation_energy_with_fermi_level_in_mid_gap_eV": 1.04, "growth_for_these_energies": {"chemical_potentials_from_elements_at_0_K_eV": {"F": -2.13, "O": 0.0}, "in_equilibrium_with": ["solid Ga₂O₃ from the Materials Project", "solid GaF₃ from the Materials Project"]}, "capture_of_a_carrier": {"charge_before": -1, "captures": "hole", "zero_phonon_line_eV": 2.54, "relaxation_energy_eV": 0.83, "mean_phonon_energy_meV": 57, "huang_rhys_factor": null, "classical_barrier_to_nonradiative_capture_eV": 0.89, "emission_peak_if_radiative_eV": 1.71, "emission_width_at_300_K_eV": 0.57}}, "structure": {"cell": {"a": 9.128, "c": 5.308}, "sites": [["Ga", "2b", "1/3", "2/3", 0], ["I", "6c", 0.0226, 0.3364, 0.642], ["O", "6c", 0.0482, 0.2207, 0.8928], ["O", "6c", 0.127, 0.5498, 0.7894], ["O", "6c", 0.1915, 0.7128, 0.2283]], "relaxed_in": "r²SCAN", "starting_structure": "a measured one from the Crystallography Open Database"}, "ground_state": {"method": "r²SCAN", "program": "our DFT code", "energy_above_hull_meV_per_atom": 0, "magnetic_order": "none"}, "notes_on_the_results": {"notes": ["Charges from +1 to −1 were calculated, in a supercell of 78 atoms whose images lie 10.6 Å apart. There, at one mean-value k-point, away from Γ, VASP relaxed 13 defect structures with PBEsol, and then, with r²SCAN, the best at each charge that the defect held. A relaxation stops, often at its first step in the second functional, once it is predicted to gain under 4 meV more in the first or 8 meV in the second, and that gain is counted. One that runs out of steps may have up to 50 meV left. The size correction (after Kumagai and Oba) uses a static permittivity of 6.7 to 8.8 by axis. Of three sites it is on the one that is lowest at a charge of +1, by 0.11 and 0.48 eV in PBEsol. Its other charges were started only there, and on another site its levels may differ.", "Aligned by the mean electrostatic potential, HSE06's valence-band top lies 0.66 eV below r²SCAN's, and its conduction-band bottom 0.31 eV above r²SCAN's, whose gap is 3.93 eV with the supercell's settings. These values leave out spin–orbit coupling, which narrows the ground state's gap by 0.06 eV. Unless it is said below, a deep level stays put while those edges move, so its depth changes by that edge's shift.", "The level (+1/−1) takes more than one electron at once (negative U), and there the charge 0 lies 0.21 eV higher.", "At a charge of +1, it has 1 I at 1.94 Å, where O had 1 I at 1.79 Å, and lies 0.3 Å off the site. At a charge of −1, it has 1 I at 2.02 Å, where O had 1 I at 1.79 Å (of which 1 I is now 2.97 Å away), and lies 1.1 Å off the site.", "By these energies the crystal can't form from I₂ and O₂ at 1000 K and 1 bar (−1.06 eV for I and −1.10 eV for O), so the growth that needs the least of those gases is taken, whether or not it is the best.", "At a charge of −1 the defect can capture a hole from the valence-band top, which frees 2.54 eV. The atoms then move, by 9.4 amu^½ Å in mass-weighted distance, and give 0.83 eV to phonons, so the emission peaks at 1.71 eV. Of that relaxation, 0.24 eV is the correction for the cell's size, mostly for the ions' polarisation beyond it. The motion and its forces are only those within the cell. By the forces that set off that motion, the phonons' mean energy is 57 meV, and so the Huang–Rhys factor is 15. That makes the band 0.51 eV wide at half its height in the cold, and 0.57 eV at 300 K. The two states' parabolas cross 0.89 eV up, which is the classical barrier to capture without light. Any error in HSE06's gap passes into these energies. This capture is at the level (0/−1), 2.54 eV above the valence-band top and 2.36 eV below the conduction-band bottom. That isn't among the levels above, since the state at a charge of 0 misses being stable by 0.21 eV where it comes nearest. In that state, with one unpaired electron and 69% of the atoms' spin on one I and one O, it has 1 I at 2.07 Å, where O had 1 I at 1.79 Å. Stiff modes rule the phonons' mean energy, and far softer ones the atoms' motion, so that Huang–Rhys factor can't be trusted. The hole is taken from its band's edge, though by this method it first traps itself in this crystal, by 0.68 eV, which would lower the zero-phonon line by as much. In our tests in GaN, this method's emission peaks were 0.15 to 0.9 eV too low.", "With the Fermi level less than 1.42 eV above the valence-band top, or less than 0.81 eV below the conduction-band bottom, its energy is below zero, so it would form until it had pushed the Fermi level back.", "Only the nearest neighbours are listed, so longer bonds may be left out. HSE06 often makes so wide a gap too narrow, by a few tenths of an eV or, in the widest, by over 2 eV, so levels may lie further from one edge or both than is given, and one just inside the true gap may be missed. The edges' error also passes into the formation energies of charged states, and of those with a shallow or localised carrier."], "on_the_method": {"known_error": "Twenty donors' levels were 0.15 eV from measured ones on average, but the seven deeper than 0.1 eV were 0.4 off and the worst 1.4; formation energies were 0.5 eV off for Schottky and Frenkel pairs, nearly all in halides, and a like calculation of neutral oxygen vacancies was 0.8 eV off."}}, "run_times": {"this_property": ["Our DFT code, r²SCAN single point (26 atoms, 45 k-points): 16 s on 4 vCPUs (AMD EPYC).", "Our DFT code, HSE06 single point with band energies (26 atoms, 16 k-points, bands at 2 k-points): 63 s on 16 vCPUs (AMD EPYC).", "Our DFT code, r²SCAN single point with band energies (26 atoms, 96 k-points, bands at 4 k-points): 23 s on 4 vCPUs (AMD EPYC).", "Our DFT code, r²SCAN DFPT Γ-point phonons, permittivity and Born charges with their ground state (26 atoms, 45 k-points, further k-points of its own for the field's response): 76 s on 16 vCPUs (AMD EPYC).", "pydefect, finite-size charge corrections, 13 runs: 2 to 3 s each on 4 vCPUs (AMD EPYC), summing to 30 s.", "Its runs, timed or not, include those on the perfect crystal, and any on an element, but not those behind its hull of competing phases."]}}